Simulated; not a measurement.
{"formula": "Ag2SnTe2S", "space_group": "Cmc2_1", "property": "point defect", "of": {"defect": "Te vacancy"}, "method": {"name": "r²SCAN+rVV10 supercell at one k-point, searched from several starting structures in PBEsol, corrected for its size, and set against HSE06's band edges", "program": "VASP 6.6.1, with our DFT code for the band edges and the permittivity, and pydefect 0.10.1 for the correction", "known_error": "Seven anion vacancies' levels were 0.6 eV from measured ones on average; formation energies were 0.5 eV off for Schottky and Frenkel pairs, nearly all in halides, and a like calculation of neutral oxygen vacancies was 0.8 eV off."}, "notes": ["The remaining notes are on the crystal's structure and ground state.", "r²SCAN+rVV10 puts Cu's and Ag's filled d levels too high, so such a compound's gap is typically 0.6 to 1.1 eV too narrow, and can close."], "caution": "Some of these results are doubtful; see the notes after them.", "values": {"host_band_gap_eV": 0.59, "stable_charges": [0], "further_charges_may_be_stable": true, "transition_levels": [], "formation_energy_with_fermi_level_at_valence_band_top_eV": {"0": 0.87}, "formation_energy_with_fermi_level_in_mid_gap_eV": 0.87, "growth_for_these_energies": {"favours_the_defect": "most", "chemical_potentials_from_elements_at_0_K_eV": {"Te": 0.0}, "in_equilibrium_with": ["the phases into which the crystal would decompose, in its place", "elemental Te"]}}, "structure": {"cell": {"a": 13.343, "b": 7.507, "c": 7.085}, "sites": [["Ag", "8b", 0.1448, 0.1743, 0], ["Sn", "4a", 0, 0.3425, 0.4975], ["Te", "8b", 0.1694, 0.1762, 0.6142], ["S", "4a", 0, 0.3503, 0.1368]], "relaxed_in": "r²SCAN+rVV10", "starting_structure": "a calculated one from the Alexandria database"}, "ground_state": {"method": "r²SCAN+rVV10", "program": "our DFT code", "energy_above_hull_meV_per_atom": 72, "magnetic_order": "none"}, "notes_on_the_results": {"notes": ["Charges from +2 to 0 were calculated, in a supercell of 48 atoms whose images lie 10.3 Å apart. There, at one mean-value k-point, away from Γ, VASP relaxed six defect structures with PBEsol, and then, with r²SCAN+rVV10, the best at each charge that the defect held. A relaxation stops, often at its first step in the second functional, once it is predicted to gain under 4 meV more in the first or 8 meV in the second, and that gain is counted. One that runs out of steps may have up to 50 meV left. The size correction (after Kumagai and Oba) uses a static permittivity of 12.3 to 13.9 by axis, from our DFT code's perturbation theory with r²SCAN. That functional gives this crystal a direct gap of only 0.28 eV, so the permittivity is a rough one, from a coarse k-mesh that avoids the points of high symmetry.", "Aligned by the mean electrostatic potential, HSE06's valence-band top lies 0.30 eV below r²SCAN+rVV10's, and its conduction-band bottom 0.14 eV above r²SCAN+rVV10's, whose gap is 0.15 eV with the supercell's settings. These values leave out spin–orbit coupling, which narrows the ground state's gap by 0.04 eV. Unless it is said below, a deep level stays put while those edges move, so its depth changes by that edge's shift.", "The defect is neutral at every Fermi level, with no level in the gap.", "At a charge of 0, its nearest Sn (at first 2.71 Å away) moves about 0.6 Å inwards, and its 3 nearest Ag (at first 2.75 to 2.84 Å away) move about 0.65 Å outwards.", "These energies put the crystal 72 meV per atom above its competing phases of other formulas, so it is taken as level with them, which narrows the chemical potentials' range or fixes them.", "No run was made at a negative charge, since the search stops where PBEsol shows no level of the defect's own for more electrons, so such a state isn't ruled out.", "No growth is in equilibrium with so unstable a crystal. Its own atoms' chemical potentials are on average 0.07 eV higher than those that are used, and one element's may be many times that, which would shift the formation energies, but not the levels."]}, "run_times": {"this_property": ["Our DFT code, r²SCAN single point, 2 runs (12 atoms): 15 s (36 k-points) and 29 s (120 k-points) on 4 vCPUs (AMD EPYC).", "Our DFT code, r²SCAN single point with band energies (12 atoms, 72 k-points, bands at 85 k-points): 23 s on 16 vCPUs (AMD EPYC).", "Our DFT code, r²SCAN single point with band energies, 2 runs (12 atoms, 72 k-points): 23 s (bands at 4 k-points) and 27 s (bands at 12 k-points) on 4 vCPUs (AMD EPYC).", "Our DFT code, HSE06 single point with band energies, 2 runs (12 atoms, 48 k-points): 3.9 min (bands at 3 k-points) and 4.5 min (bands at 4 k-points) on 16 vCPUs (AMD EPYC).", "Our DFT code, HSE06 single point (12 atoms, 48 k-points): 3.8 min on 16 vCPUs (AMD EPYC).", "Our DFT code, r²SCAN single point with band energies (12 atoms, 64 k-points, bands at 4 k-points): 20 s on 4 vCPUs (AMD EPYC).", "Our DFT code, r²SCAN DFPT permittivity and Born charges with their ground state (12 atoms, 3×3×3 k-mesh): 4.3 min on 16 vCPUs (AMD EPYC).", "Our DFT code, r²SCAN DFPT Γ-point phonons with their ground state (12 atoms, 3×3×3 k-mesh): 34 min on 16 vCPUs (AMD EPYC).", "pydefect, finite-size charge corrections, 3 runs: 2 s each on 4 vCPUs, summing to 6 s.", "Its runs, timed or not, include those on the perfect crystal, and any on an element, but not those behind its hull of competing phases."]}}